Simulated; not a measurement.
{"formula": "Na3ScAl2Se6", "space_group": "C2/m", "property": "band gap", "method": {"name": "HSE06, without phonons or spin–orbit coupling, but for the values that name the coupling", "program": "dft", "known_error": "In our tests on 150 semiconductors to which it gave 1 to 4 eV, HSE06 missed the measured gap by 0.3 eV on average, and was up to about 1 eV too narrow in ionic ones."}, "notes": ["The change that spin–orbit coupling makes to the gap is from HSE06 made self-consistent with it.", "In our tests on 16 gaps under 4 eV, HSE06 with the coupling was 0.2 eV narrower than measured on average, and it can be 1 eV narrower in an ionic crystal.", "Coordinates of k are in the reciprocal axes of the conventional cell."], "values": {"band_gap_eV": 2.48, "gap_type": "indirect", "valence_top_at": "Γ", "conduction_bottom_at": "zone-boundary point k = (0.5, 0.5, −0.5)", "least_direct_gap_eV": 2.74, "least_direct_gap_at": "Γ", "band_gap_with_spin_orbit_eV": 2.33, "least_direct_gap_with_spin_orbit_eV": 2.59}, "structure": {"cell": {"a": 6.614, "b": 11.459, "c": 7.222, "beta": 107.82}, "sites": [["Na", "2a", 0, 0, 0], ["Na", "4g", 0, 0.337, 0], ["Sc", "2d", 0, 0.5, 0.5], ["Al", "4h", 0, 0.1673, 0.5], ["Se", "4i", 0.2218, 0, 0.7089], ["Se", "8j", 0.244, 0.3261, 0.7093]], "relaxed_in": "r²SCAN", "starting_structure": "a calculated one from the Alexandria database"}, "ground_state": {"method": "r²SCAN", "program": "dft", "energy_above_hull_meV_per_atom": 56, "band_gap_eV": 1.98, "magnetic_order": "none"}, "run_times": {"this_property": ["HSE06 single point with band energies, 2 runs (12 atoms): 16 s (36 k-points, bands at 4 k-points) and 29 s (3×3×3 k-mesh, bands at 6 k-points) on 16 vCPUs (Intel Xeon).", "r²SCAN+SOC single point with band energies (12 atoms, 3×3×3 k-mesh, with a search for the band edges over many further k-points): 14 s on 16 vCPUs (Intel Xeon).", "HSE06+SOC single point with band energies (12 atoms, 3×3×3 k-mesh, bands at 1 k-point): 1.7 min on 32 vCPUs (Intel Xeon).", "Together these used 70 vCPU-minutes."]}}